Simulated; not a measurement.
{"formula": "MgS2O7", "space_group": "P-1", "property": "point defect", "of": {"defect": "O vacancy", "site": ["O", "2i", 0.2175, 0.5245, 0.8624]}, "method": {"name": "r²SCAN supercell at one k-point, searched from several starting structures in PBEsol, corrected for its size, and set against HSE06's band edges", "program": "VASP 6.6.1, with our DFT code for the band edges and the permittivity, and pydefect 0.10.1 for the correction", "known_error": "Seven anion vacancies' levels were 0.6 eV from measured ones on average; formation energies were 0.5 eV off for Schottky and Frenkel pairs, nearly all in halides, and a like calculation of neutral oxygen vacancies was 0.8 eV off."}, "notes": ["Charges from +2 to −2 were calculated, in a supercell of 60 atoms whose images lie 9.6 Å apart. There, at one mean-value k-point, away from Γ, VASP relaxed 16 defect structures with PBEsol, and then, with r²SCAN, the best at each charge that the defect held. A relaxation stops, often at its first step in the second functional, once it is predicted to gain under 4 meV more in the first or 8 meV in the second, and that gain is counted. One that runs out of steps may have up to 50 meV left. The size correction (after Kumagai and Oba) uses a static permittivity of 3.8 to 5.1 by axis. Of two sites it is on the one that is lowest at a charge of +2, by 0.27 eV in PBEsol. Its other charges were started only there, and on another site its levels may differ. Of the seven sites that O has, only three were calculated.", "The remaining notes are on the crystal's structure and ground state.", "The gap in r²SCAN is typically 20 to 30% too narrow, by our tests."], "caution": "Some of these results are doubtful; see the notes after them.", "structure": {"cell": {"a": 4.912, "b": 6.978, "c": 8.241, "alpha": 92.39, "beta": 94.72, "gamma": 105.92}, "sites": [["Mg", "1a", 0, 0, 0], ["Mg", "1h", 0.5, 0.5, 0.5], ["S", "2i", 0.0032, 0.6427, 0.2661], ["S", "2i", 0.3689, 0.7506, 0.811], ["O", "2i", 0.0885, 0.8072, 0.1643], ["O", "2i", 0.1597, 0.3208, 0.6034], ["O", "2i", 0.159, 0.8596, 0.8199], ["O", "2i", 0.2175, 0.5245, 0.8624], ["O", "2i", 0.2308, 0.5571, 0.3155], ["O", "2i", 0.3969, 0.1894, 0.0633], ["O", "2i", 0.4464, 0.7294, 0.6469]], "relaxed_in": "r²SCAN", "starting_structure": "a calculated one from the Materials Project"}, "values": {"host_band_gap_eV": 7.86, "stable_charges": [2, 1, 0, -1, -2], "transition_levels": [{"charges": "+2/+1", "above_valence_band_eV": 0.75, "below_conduction_band_eV": 7.11}, {"charges": "+1/0", "above_valence_band_eV": 1.47, "below_conduction_band_eV": 6.4}, {"charges": "0/-1", "above_valence_band_eV": 5.03, "below_conduction_band_eV": 2.83}, {"charges": "-1/-2", "above_valence_band_eV": 5.89, "below_conduction_band_eV": 1.97}], "formation_energy_with_fermi_level_at_valence_band_top_eV": {"+2": -1.19, "+1": -0.44, "0": 1.03, "-1": 6.06, "-2": 11.96}, "formation_energy_with_fermi_level_in_mid_gap_eV": 1.03, "growth_for_these_energies": {"favours_the_defect": "most", "chemical_potentials_from_elements_at_0_K_eV": {"O": -1.73}, "in_equilibrium_with": ["elemental S", "solid MgSO₄ from the Materials Project"]}, "opposite_growth": {"chemical_potentials_from_elements_at_0_K_eV": {"O": -1.1}, "in_equilibrium_with": ["O₂ gas at 1000 K and 1 bar"], "adds_to_formation_energy_eV": 0.63}, "unpaired_electrons": {"+2": 0, "+1": 1, "0": 0, "-1": 1, "-2": 0}, "capture_of_a_carrier": {"charge_before": -1, "captures": "hole", "zero_phonon_line_eV": 5.03, "relaxation_energy_eV": 1.84, "mean_phonon_energy_meV": 59, "huang_rhys_factor": 31.4, "classical_barrier_to_nonradiative_capture_eV": 1.38, "emission_peak_if_radiative_eV": 3.19, "emission_width_at_300_K_eV": 0.86}}, "ground_state": {"method": "r²SCAN", "program": "our DFT code", "energy_above_hull_meV_per_atom": 0, "magnetic_order": "none"}, "notes_on_the_results": {"notes": ["From another starting structure this defect rearranged the whole cell, so a lower form exists, its energies are upper limits, and its levels may be wrong.", "Aligned by the mean electrostatic potential, HSE06's valence-band top lies 0.87 eV below r²SCAN's, and its conduction-band bottom 0.44 eV above r²SCAN's, whose gap is 6.55 eV with the supercell's settings. Unless it is said below, a deep level stays put while those edges move, so its depth changes by that edge's shift.", "At a charge of +2, one S atom nearby moves 1.3 Å away from the site, and then has 3 O at 1.43 Å. At a charge of +1, with one unpaired electron and 97% of the atoms' spin on one S and three O, one O atom nearby moves 2.5 Å, into the empty site (so that the vacancy is then on that atom's site), and then has 2 S at 1.60 to 1.71 Å. At a charge of 0, its 2 nearest S (at first 1.64 Å away) move by 0.1 to 0.3 Å inwards. At a charge of −1, with one unpaired electron and 76% of the atoms' spin on two S and three O, its 2 nearest S (at first 1.64 Å away) move about 0.05 Å inwards. At a charge of −2, its 2 nearest S (at first 1.64 Å away) move about 0.05 Å outwards.", "At a charge of −1 the defect can capture a hole from the valence-band top, which frees 5.03 eV. The atoms then move, by 6.1 amu^½ Å in mass-weighted distance, and give 1.84 eV to phonons, so the emission peaks at 3.19 eV. Of that relaxation, 0.44 eV is the correction for the cell's size, mostly for the ions' polarisation beyond it. The motion and its forces are only those within the cell. By the forces that set off that motion, the phonons' mean energy is 59 meV, and so the Huang–Rhys factor is 31. That makes the band 0.77 eV wide at half its height in the cold, and 0.86 eV at 300 K. The two states' parabolas cross 1.4 eV up, which is the classical barrier to capture without light. Any error in HSE06's gap passes into these energies. Stiff modes rule the phonons' mean energy, so the Huang–Rhys factor is a lower bound. The hole is taken from its band's edge, though by this method it first traps itself in this crystal, by 1.07 eV, which would lower the zero-phonon line by as much. In our tests in GaN, this method's emission peaks were 0.15 to 0.9 eV too low.", "It didn't settle on every site, so a lower one may have been missed.", "O₂ is taken as no richer than at 1000 K and 1 bar, and all else is at 0 K. With the Fermi level less than 0.59 eV above the valence-band top, or less than 1.88 eV below the conduction-band bottom, its energy is below zero, so it would form until it had pushed the Fermi level back.", "The size correction reaches 2.0 eV, so the energy at a charge of −2 is less sure. The level (+2/+1) lies inside r²SCAN's own valence band, and would leave the gap if it moved with that edge to HSE06's. By this method, the last hole at a charge of +2 is bound hardly more deeply, if at all, than one that traps itself in the perfect crystal, which gains 1.07 eV with its self-interaction avoided. So it may belong or pass to the host, and that charge may not be stable. By this method, the last electron at a charge of −1 and −2 is bound hardly more deeply, if at all, than one that traps itself in the perfect crystal, which gains 3.31 eV with its self-interaction avoided. So it may belong or pass to the host, and those charges may not be stable. At a charge of +1 the vacancy has moved from the site that is named to a neighbouring one, which may be of another kind. Only the nearest neighbours are listed, so longer bonds may be left out. HSE06 often makes so wide a gap too narrow, by a few tenths of an eV or, in the widest, by over 2 eV, so levels may lie further from one edge or both than is given, and one just inside the true gap may be missed. The edges' error also passes into the formation energies of charged states, and of those with a shallow or localised carrier."]}, "run_times": {"this_property": ["Our DFT code, r²SCAN single point (20 atoms, 40 k-points): 12 s on 4 vCPUs (Intel Xeon 6975P-C).", "Our DFT code, HSE06 single point (20 atoms, 24 k-points): 55 s on 16 vCPUs (Intel Xeon).", "Our DFT code, r²SCAN single point with band energies (20 atoms, 72 k-points, bands at 4 k-points): 14 s on 4 vCPUs (AMD EPYC 9R45).", "Our DFT code, r²SCAN DFPT Γ-point phonons, permittivity and Born charges with their ground state (20 atoms, 40 k-points, further k-points of its own for the field's response): 4 s on one H100 GPU.", "pydefect, finite-size charge corrections, 17 runs: 1 to 3 s each on 4 vCPUs, summing to 34 s.", "Its runs, timed or not, include those on the perfect crystal, and any on an element, but not those behind its hull of competing phases."]}}